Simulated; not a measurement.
{"formula": "YIrAs", "space_group": "P-62m", "property": "electric field gradients and quadrupole couplings", "method": {"name": "r²SCAN", "program": "dft", "known_error": "These runs use's own PAW data, which differ from the ground state's."}, "notes": ["The gradients are for atoms at rest. Vzz is the tensor's principal value of largest size. A coupling is the size of eQVzz/h, for the isotope's tabulated quadrupole moment Q (Stone, IAEA, INDC(NDS)-0833, 2021). A site's number counts its element's sites in the structure's order.", "Spin–orbit coupling is left out, which can move the gradients at and beside Ir. In our tests it moved some heavy elements' by next to nothing, and Bi's in Bi₂Se₃ by over half."], "caution": "Some of these results are doubtful; see the notes after them.", "values": {"sites": {"Y": {"Vzz_1e21_V_per_m2": 3.25, "asymmetry": 0.23}, "Ir": {"Vzz_1e21_V_per_m2": -6.59, "asymmetry": 0.12, "Vzz_axis": "along c", "isotope": "191Ir", "quadrupole_coupling_size_MHz": 130, "highest_NQR_line_MHz": 65.2}, "As1": {"Vzz_1e21_V_per_m2": 5.46, "asymmetry": 0.0, "isotope": "75As", "quadrupole_coupling_size_MHz": 41.0, "highest_NQR_line_MHz": 20.5}, "As2": {"Vzz_1e21_V_per_m2": -11.4, "asymmetry": 0.0, "isotope": "75As", "quadrupole_coupling_size_MHz": 85.9, "highest_NQR_line_MHz": 42.9}}}, "structure": {"cell": {"a": 6.719, "c": 4.201}, "sites": [["Y", "3f", 0.4206, 0, 0], ["Ir", "3g", 0.76, 0, 0.5], ["As", "1a", 0, 0, 0], ["As", "2d", "1/3", "2/3", 0.5]], "relaxed_in": "r²SCAN", "starting_structure": "a calculated one from the Alexandria database"}, "ground_state": {"method": "r²SCAN", "program": "dft", "energy_above_hull_meV_per_atom": 120, "magnetic_order": "none"}, "notes_on_the_results": {"notes": ["By Löwdin's projections in the DFT code, Ir's d orbitals hold 8.11 electrons, and dxy + dx²−y² − (dxz + dyz)/2 − dz² is −0.26, with z along the axis of Vzz. These counts move charge from anions to cations, so they compare only between sites with like neighbours, and to about 0.03 electron. A positive imbalance makes Vzz more positive, but uneven p orbitals, which aren't counted, often outweigh it.", "The gradient at Ir is less sure than the known error says.", "At Y, As1 and As2, a coarser mesh of k-points may change the gradient by up to a quarter, or by 0.04 × 10²¹ V/m² where it is small.", "The remaining notes are on the crystal's structure and ground state.", "Another structure of this formula, one built by analogy with a form of LaIrAs, in space group I4_1md, lies 23 meV per atom below the crystal."]}, "run_times": {"this_property": ["r²SCAN single point with electric field gradients (9 atoms, 2,880 k-points): 73 s on 4 vCPUs (Intel Xeon).", "r²SCAN single point with electric field gradients on a coarser k-mesh as a check (9 atoms, 1,500 k-points): 81 s on 4 vCPUs (Intel Xeon).", "r²SCAN single point (9 atoms, 768 k-points): 30 s on 4 vCPUs (AMD EPYC).", "Together these used 12 vCPU-minutes."]}}